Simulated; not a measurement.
{"property": "migration barrier, by several methods", "host": "ZrSiO4", "host_structure": "zircon-type", "defect": "interstitial Cl", "charge": 1, "unpaired_electrons": 0, "definition": "The highest point of the lowest path that was found on which the guest can travel without end in at least one direction, counted from the defect's lowest form (a form is a relaxed local minimum), at a fixed charge and spin. As for diffusion in equilibrium, the path needn't pass through that form, though a guest that starts there has to get out of it first. The guest may take a host atom's site while that atom stays beside it (within 3.3 Å for the lowest form, unless the path has a lower one, and about 4.7 Å on the way, or 0.3 Å more in the larger cell). It leaves out the energy to form the defect, and any trapping at others. That path is r²SCAN's, for travel along [0 0 1]. A rough first look in r²SCAN tried the charges +1 and −1. This one was taken as the lowest of those over part of the gap. It needn't be the stable one at a given Fermi level.", "in_every_method": "The structures are r²SCAN's, in fixed supercells on the host's r²SCAN lattice, and the other methods' values are at those. A method shares the doubts of those that it builds on. There is no zero-point, thermal or spin–orbit term, and the two functionals have no added dispersion term. The values are for supercells with no spin polarisation, and a state with opposite moments on two parts of the defect can be lower. A charged cell has a uniform background, and no correction, which would nearly cancel in a barrier.", "check_against_measurements": "The only measured barriers of interstitials in oxides were of H, Li and He in TiO₂, SnO₂ and In₂O₃. The methods agreed far better with each other than with those. The search can miss a lower form or path, which no later method would mend, and a measured barrier can include trapping or be along a harder direction.", "methods": [{"method": "r²SCAN", "program": "dft", "how": "Plane-wave PAW DFT, on the host's r²SCAN lattice, with the supercell fixed and all atoms free. Forms were relaxed from many starts and joined by climbing-image elastic bands, in r²SCAN at 420 eV, in 96 sites with one mean-value k-point. The search then went on from its low forms and hops in 324 sites with the Γ point. In all it took 89 relaxations and 66 bands in r²SCAN. r²SCAN's barrier is from single points on the deciding structures, at 520 eV with one mean-value k-point. Those runs were made earlier, and aren't among the times below.", "known_error": "It missed 5 measured barriers in oxides by 0.42 eV on average (at worst 1.16 too low).", "barrier_eV": 0.32}, {"method": "HSE06", "program": "dft", "how": "r²SCAN's value, plus the change from r²SCAN to HSE06 in self-consistent single points, in 96 sites at 520 eV with one mean-value k-point.", "known_error": "It missed 5 measured barriers in oxides by 0.44 eV on average (at worst 1.17 too low).", "barrier_eV": 0.21}, {"method": "RPA+ on r²SCAN's orbitals", "program": "dft", "how": "r²SCAN's value, plus the change from r²SCAN to exact exchange with random-phase correlation and a local short-range correction, evaluated once on r²SCAN's orbitals. That is for the whole cell of 96 sites at 500 eV, without the cores' correlation, at the one k-point (½, ½, 0).", "known_error": "It missed 5 measured barriers in oxides by 0.47 eV on average (at worst 1.16 too low). Another k-point moved its change by up to 0.24 eV in a test with a small gap, and by 0.03 or less in four others.", "barrier_eV": 0.31, "each_run_with_its_scf": ["20.3 minutes on 32 vCPUs, with 21 GiB", "19.6 minutes on 32 vCPUs, with 21 GiB"]}, {"method": "RPA+ on HSE06's orbitals", "program": "dft", "how": "HSE06's value, plus the change from HSE06 to exact exchange with random-phase correlation and a local short-range correction, evaluated once on HSE06's orbitals. That is for the whole cell of 96 sites at 500 eV, without the cores' correlation, at the one k-point (½, ½, 0).", "known_error": "It missed 5 measured barriers in oxides by 0.47 eV on average (at worst 1.16 too low). Other k-points moved its change by up to 0.05 eV in five hops in Si and Ge.", "barrier_eV": 0.29, "each_run_with_its_scf": ["25.4 minutes on 32 vCPUs, with 33 GiB", "25.6 minutes on 32 vCPUs, with 33 GiB"]}, {"method": "CCSD(T) embedded in RPA+", "program": "dft", "how": "The value in RPA+ on HSE06's orbitals, plus the change when coupled cluster with singles, doubles and perturbative triples replaces it for 62 electrons on and around 1 Cl, 6 O, 1 Zr and 2 Si, in the same cell and at the same k-point. It keeps about 8 to 11 virtual natural orbitals for each occupied one, with an MP2 correction for more. The rest of the crystal stays in RPA+.", "known_error": "It missed 5 measured barriers in oxides by 0.46 eV on average (at worst 1.13 too low). A larger region or more virtual orbitals moved it by up to 0.03 eV in five simple closed-shell hops.", "barrier_eV": 0.27, "each_run_with_its_scf_and_rpa": ["64.2 minutes on 32 vCPUs, with 39 GiB", "62.8 minutes on 32 vCPUs, with 39 GiB"]}], "warnings_in_those_runs": {"correlation_precision": "With these settings, the correlated method runs partly below double precision."}, "structures": {"about": "r²SCAN's places in the smaller cell, in Å, of the atoms near the change, at the minimum and then at the saddle, where like atoms are paired by nearness. The saddle needn't lie beside the minimum, so the arrows needn't show a single hop, and an atom's periodic image may be nearer to the guest than the place that is shown. A star marks CCSD(T)'s region.", "unit_cell_ang": [[6.624, 0.0, 0.0], [0.0, 6.624, 0.0], [0.0, 0.0, 5.988]], "supercell_ang": [[-6.624, 6.624, 5.988], [6.624, -6.624, 5.988], [6.624, 6.624, -5.988]], "atoms": ["Cl* 0.00 0.00 0.00 → -0.59 -0.32 -0.24", "O* -1.85 0.13 0.06 → -1.99 0.51 0.19", "O* 1.93 0.09 -0.15 → 1.89 0.10 -0.38", "O* -0.30 -2.27 -1.26 → -0.17 -2.36 -1.36", "Zr* -1.53 -2.13 0.67 → -1.56 -2.26 0.77", "Si* -1.62 1.52 -0.92 → -1.65 1.79 -0.93", "Si* 1.88 1.49 0.79 → 1.81 1.33 0.69", "O* 0.68 1.59 1.88 → 0.54 1.34 1.72", "O* -0.39 1.56 -1.99 → -0.36 1.62 -1.89", "O* 0.62 -2.27 1.12 → 0.60 -2.17 1.10", "Si -1.51 -2.04 -2.32 → -1.46 -2.04 -2.31", "O -2.72 -2.05 -1.23 → -2.65 -2.03 -1.19", "Zr 1.83 -2.13 -0.80 → 1.88 -2.07 -0.82", "O -1.45 -0.76 2.52 → -1.49 -0.77 2.53", "O -1.52 2.56 0.30 → -1.51 2.76 0.31", "Zr -1.51 1.38 2.25 → -1.54 1.42 2.27", "O 1.81 2.54 -0.42 → 1.81 2.54 -0.39", "O -1.50 -0.75 -3.31 → -1.45 -0.74 -3.29", "O 1.73 -0.76 -2.65 → 1.76 -0.77 -2.71", "Zr 1.78 1.37 -2.37 → 1.80 1.34 -2.31"]}, "run_times": ["r²SCAN single point, in the DFT code, 2 runs (97 atoms): 9 s each on 16 vCPUs (AMD EPYC).", "HSE06 single point, in the DFT code, 2 runs (97 atoms): 45 s each on 16 vCPUs (AMD EPYC).", "RPA+ single point on r²SCAN's orbitals, in the DFT code, 2 runs (97 atoms): 1,177 to 1,221 s each on 32 vCPUs (AMD EPYC).", "RPA+ single point on HSE06's orbitals, in the DFT code, 2 runs (97 atoms): 1,526 to 1,538 s each on 32 vCPUs (AMD EPYC).", "CCSD(T) within RPA+ single point on HSE06's orbitals, in the DFT code, 2 runs (97 atoms): 3,770 to 3,850 s each on 32 vCPUs (AMD EPYC)."]}